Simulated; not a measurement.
{"formula": "K2Ag2PaSe4", "space_group": "C2/m", "property": "Bader charges", "method": {"name": "r²SCAN+rVV10, with Bader's analysis of the density", "program": "our DFT code", "known_error": "In our tests on over 100 crystals, our DFT code's and VASP's mean charges of an element differed by 0.01 e in the median, and by about 0.3 e at most, in perchlorates, where our DFT code's match a calculation with all the electrons."}, "notes": ["Sites are numbered by element in the order of the structure's list, and are given only where an element's atoms differ by 0.05 e or more.", "A Bader charge is not an oxidation state: in a salt it's usually smaller, and in an alloy it also counts how the atoms share the space.", "Our own script averages the atoms' charges, and gives any maximum of the density on a bond between two like atoms of a non-metal or metalloid to those atoms.", "The values leave out spin–orbit coupling.", "The remaining notes are on the crystal's structure and ground state.", "Few compounds of Pa have been made, so a missing competing phase is likelier than usual.", "A partly filled 5f shell has several states in r²SCAN, and a calculation can end in one that is up to 0.1 eV per atom above the lowest, with another gap and another ranking of the magnetic orders.", "r²SCAN puts the filled 5f levels of protactinium too high and the empty ones too low, so the real gap may be much wider than r²SCAN's.", "With spin–orbit coupling a gap in r²SCAN+rVV10 is usually too narrow, so it needn't be nearer the real one than the gap without.", "r²SCAN+rVV10 can choose the wrong magnetic order, or give one to a crystal that really has none."], "caution": "The crystal's structure or ground state is in some doubt; see the notes after the results.", "values": {"mean_charges_e": {"K": 0.81, "Ag": 0.2, "Pa": 2.08, "Se": -1.02}, "charges_of_unlike_sites_e": {"Se1": -0.94, "Se2": -1.11}, "mean_basin_volumes_Å3": {"K": 21.4, "Ag": 20.1, "Pa": 21.2, "Se": 34.0}}, "structure": {"cell": {"a": 15.36, "b": 4.241, "c": 7.889, "beta": 110.69}, "sites": [["K", "4i", 0.1355, 0, 0.5724], ["Ag", "4i", 0.3164, 0, 0.0128], ["Pa", "2a", 0, 0, 0], ["Se", "4i", 0.1967, 0, 0.206], ["Se", "4i", 0.4895, 0, 0.2446]], "relaxed_in": "r²SCAN+rVV10", "starting_structure": "a calculated one from the Alexandria database"}, "ground_state": {"method": "r²SCAN+rVV10", "program": "our DFT code", "energy_above_hull_meV_per_atom": 0, "magnetic_order": "antiferromagnetic"}, "notes_on_the_results": {"notes": ["The remaining notes are on the crystal's structure and ground state.", "The ground state's moments on protactinium are the spins alone, without the orbital moments that spin–orbit coupling brings. The real moments on protactinium, and their order, may be quite different, or they may vanish.", "The ground state's band edges weren't searched for again with spin–orbit coupling, so its gap with that may be too wide."]}, "run_times": {"this_property": ["Our DFT code, r²SCAN+rVV10 single point with Bader charges (18 atoms, 100 k-points, spin-polarised): 10 min on 16 vCPUs (Intel Xeon)."]}}